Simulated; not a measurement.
{"formula": "Li2CaTiO4", "space_group": "I-42m", "property": "electric field gradients and quadrupole couplings", "method": {"name": "r²SCAN", "program": "dft", "known_error": "In our tests on 74 crystals, 83 quadrupole couplings of various elements lay typically 10% from the measured ones, and within 25% four times in five, though small ones can be far off."}, "notes": ["The gradients are for atoms at rest. Vzz is the tensor's principal value of largest size. A coupling is the size of eQVzz/h, for the isotope's tabulated quadrupole moment Q (Stone, IAEA, INDC(NDS)-0833, 2021).", "The remaining notes are on the crystal's structure and ground state.", "In a wide-gap oxide of Ti, V, Nb, Ta, Mo or W, the gap in r²SCAN is typically 0 to 15% below the measured edge of absorption, by our tests."], "structure": {"cell": {"a": 5.171, "c": 6.644}, "sites": [["Li", "4d", 0, 0.5, 0.25], ["Ca", "2a", 0, 0, 0], ["Ti", "2b", 0, 0, 0.5], ["O", "8i", 0.2079, 0.2079, 0.3485]], "relaxed_in": "r²SCAN", "starting_structure": "a calculated one, made by putting other elements into a structure from the Materials Project or the Crystallography Open Database and relaxing it with the learned potential PET-OMat"}, "values": {"sites": {"Li": {"Vzz_1e21_V_per_m2": 0.3, "asymmetry": 0.0, "isotope": "7Li", "quadrupole_coupling_size_MHz": 0.291, "highest_NQR_line_MHz": 0.145}, "Ca": {"Vzz_1e21_V_per_m2": 1.69, "asymmetry": 0.0, "isotope": "43Ca", "quadrupole_coupling_size_MHz": 1.66, "highest_NQR_line_MHz": 0.356}, "Ti": {"Vzz_1e21_V_per_m2": 2.0, "asymmetry": 0.0, "Vzz_axis": "along c", "isotope": "49Ti", "quadrupole_coupling_size_MHz": 11.9, "highest_NQR_line_MHz": 2.55}, "O": {"Vzz_1e21_V_per_m2": 1.03, "asymmetry": 0.26, "isotope": "17O", "quadrupole_coupling_size_MHz": 0.636, "highest_NQR_line_MHz": 0.188}}}, "ground_state": {"method": "r²SCAN", "program": "dft", "energy_above_hull_meV_per_atom": 25, "magnetic_order": "none"}, "run_times": {"this_property": ["r²SCAN single point with electric field gradients (8 atoms, 432 k-points): 12 s on 4 vCPUs (Intel Xeon)."]}}